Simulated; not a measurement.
{"material": "amorphous SiO₂/largely crystalline HfO₂ with an oxide layer of 50% Dy and 50% Gd, at 3.6×10¹⁴ cations/cm²", "family": "thinner and thicker dipole layers between amorphous silica and largely crystalline hafnia", "design": {"dopant": "Dy", "codopant": "Gd", "share": 50, "cations": 4}, "added_cations_1e14_per_cm2": {"Dy": 1.81, "Gd": 1.81}, "method": "Learned potentials made this structure. NEP89 quenched the two films, and PET-MAD relaxed them, and then, with every mass set to 25 u, melted the middle of the stack at 5000 K, held it at 3200 K for 4.5 ps, cooled it to 1400 K in 9 ps and then to 100 K, and relaxed it. r²SCAN in VASP at 420 eV (PAW, Γ point, dipole correction) then relaxed it for up to 12 steps, towards 0.12 eV/Å. Atoms tagged 0 stayed where the potentials put them, and those tagged 2 moved as one body. A threshold shift is the vacuum step of a blank, which is the same stack with a layer of HfO₂, less this stack's. The learned potential is poor for open 4f shells, so it melted Y in place of Dy, and only the DFT relaxation tells the two apart. There Dy is trivalent, with its 4f electrons held in the core, so their levels are left out of the gap. The learned potential is poor for open 4f shells, so it melted Y in place of Gd, and only the DFT relaxation tells the two apart. There Gd is trivalent, with its 4f electrons held in the core, so their levels are left out of the gap. Our DFT code has no PAW file of Eu, Gd or Yb with 4f in the core, so VASP calculated these cells. The undoped ones are our DFT code's. The blank's layer has as many cations as this one. What HSE06 adds to the blank is taken from a blank with eight. No cell was tested for whether bonds still join the silica to the hafnia.", "check_against_measurements": "At this dose the method failed its check. With La, Al and Y, mean shifts from the blank were 0.165 V off, where predicting no shift gives 0.166, though the three came out in the measured order. From the stack with no layer, which wasn't the check's zero, they were 0.05 V off. The measured values were interpolated or scaled from other doses, and the other elements and quantities are unchecked at this one. Measured with Dy alone, in other stacks: about −0.25 V from a 1 nm cap, of which an unknown share reached the interface (Van Elshocht et al., Journal of Vacuum Science and Technology B 27, 209, 2009). Measured with Gd alone, in other stacks: about −0.35 V from a cap of unknown dose, though +0.11 V without the gate's silicon overlayer (Caraveo-Frescas et al., Applied Physics Letters, 2012).", "limits": "There is no silicon channel, gate metal or fixed charge, and the layer was put at the interface by hand. The potentials have no explicit long-range electrostatics. PET-MAD's energies favour large dipoles more than r²SCAN's do, so it probably exaggerates differences between layers. The slab's free faces can set its gap. The melt's height is fixed by an assumed volume for each oxide, which the added thickness mostly repeats.", "note": "This is one small glass. Its step scatters from glass to glass by 0.6 to 1.2 V, depending on the layer, so only the mean of many is a prediction. A state's shares are of its weight inside VASP's PAW spheres, and another division would give other shares.", "caution": "Some of these results are doubtful; see the notes after them.", "zero_of_the_shifts": "The blank only adds HfO₂ to HfO₂, which should shift nothing, yet its vacuum step lies 0.21 ± 0.05 V from that of the stack with no layer, for an unknown cause. So the zero of these shifts is unsure by about that much, and those from the blank were mostly more negative than the measured ones.", "threshold_shift_of_all_cells_V": {"mean": -0.305, "standard_error": 0.072, "cells": 127, "mean_from_the_stack_with_no_layer": -0.09}, "r2SCAN": {"vacuum_step_hafnia_less_silica_eV": -1.499, "slab_gap_eV": 4.052, "highest_filled_state_shares": {"O": 0.9, "Si": 0.0, "Hf": 0.02, "Gd": 0.08, "Dy": 0.0}, "lowest_empty_state_shares": {"O": 0.17, "Si": 0.01, "Hf": 0.72, "Gd": 0.01, "Dy": 0.1}, "threshold_shift_V": 1.174, "largest_force_left_eV_per_angstrom": 0.118, "dopants": {"Dy": {"effective_coordination_number": 6.09, "oxygen_bond_angstrom": 2.331, "share_of_its_oxygens_on_Si": 0.23, "share_of_its_oxygens_on_Hf": 0.85}, "Gd": {"effective_coordination_number": 5.16, "oxygen_bond_angstrom": 2.243, "share_of_its_oxygens_on_Si": 0.5, "share_of_its_oxygens_on_Hf": 0.67}}, "Si_O_Si_bridges": 43, "oxygens_on_one_Si": 11, "O_O_bonds": 0}, "structure_from_the_learned_potentials": {"cell_angstrom": [10.5, 10.5, 28.0], "elements": "O Si O O O O Si O O O Si O O O Si O O Si O Si O Si O O O Si O Si Si O Si Si O O O O Si O O O O O Si O O O O O Si Si Si Si O O O O O O O O Si O O Si Si Si O O Si O Si O Hf O O O Hf Hf Hf O O O Hf Hf O O O Hf Hf O O Hf O O O O Hf O O Hf Hf Hf O O O O O O Hf O Hf O O O O O Hf O Hf Hf O Hf O Hf O O O O O O Hf O Hf O O O O O Hf Hf O O O O O O Gd Gd Dy O O O O Dy", "tags": "1010111101100101101110101000101111011100001000010010101001000001011011002222222111221221121211111221122211222111212121212121212122112212121112111111111111", "positions_angstrom": [[2.76, 9.979, 14.357], [9.276, 6.598, 8.764], [2.09, 10.473, 10.922], [2.996, 5.014, 5.047], [7.281, 1.552, 11.283], [2.674, 10.225, 16.831], [8.539, 5.638, 14.823], [0.752, 9.86, 12.811], [1.563, 6.036, 6.778], [8.552, 6.191, 10.126], [2.354, 10.117, 12.568], [9.256, 2.443, 7.332], [2.486, 1.594, 8.772], [10.162, 5.812, 15.315], [8.118, 1.306, 7.221], [9.668, 1.586, 9.96], [3.584, 3.749, 12.35], [5.619, 5.34, 8.318], [4.0, 1.596, 10.741], [3.102, 0.52, 9.826], [7.357, 9.147, 17.698], [3.418, 9.474, 7.301], [2.702, 1.33, 12.985], [8.483, 7.932, 8.246], [6.559, 9.65, 12.524], [4.455, 5.193, 5.75], [5.246, 6.572, 5.388], [1.819, 4.564, 6.115], [7.688, 8.907, 11.637], [4.248, 5.209, 7.408], [2.952, 2.397, 11.725], [0.168, 2.905, 10.138], [1.915, 4.992, 13.92], [9.759, 3.893, 11.1], [0.328, 7.123, 8.711], [6.836, 7.413, 11.427], [10.372, 8.672, 13.365], [0.633, 7.231, 13.212], [0.644, 3.569, 8.619], [4.739, 2.2, 7.464], [10.146, 8.079, 6.336], [4.772, 8.794, 6.725], [1.023, 6.232, 14.403], [6.522, 4.073, 7.799], [7.016, 1.912, 6.187], [3.622, 9.763, 8.904], [6.17, 6.789, 7.846], [8.149, 9.807, 10.36], [5.922, 2.996, 6.708], [5.887, 7.631, 6.473], [8.113, 0.965, 10.068], [8.675, 8.676, 6.82], [3.665, 3.282, 14.944], [8.685, 10.321, 6.869], [1.533, 2.733, 10.999], [0.257, 4.085, 6.012], [2.465, 3.141, 6.636], [1.876, 7.017, 15.556], [2.119, 8.528, 7.154], [7.323, 1.287, 8.635], [10.026, 3.853, 7.465], [3.101, 0.407, 6.568], [5.366, 3.873, 5.448], [7.102, 5.894, 10.767], [0.922, 7.451, 7.217], [8.665, 4.0, 12.31], [4.855, 4.481, 17.058], [9.201, 5.213, 7.865], [3.488, 4.46, 13.83], [5.746, 5.522, 9.92], [3.167, 1.871, 7.316], [7.318, 8.254, 5.982], [9.785, 2.443, 21.423], [8.43, 9.447, 22.884], [3.179, 5.943, 22.894], [8.43, 5.942, 22.885], [9.798, 5.942, 21.416], [7.128, 4.19, 22.523], [9.798, 9.444, 21.415], [9.584, 5.989, 19.271], [4.311, 7.557, 17.181], [5.93, 2.113, 14.402], [1.883, 7.692, 22.524], [7.135, 7.693, 22.515], [4.11, 9.518, 19.256], [8.371, 0.707, 20.933], [5.98, 2.445, 22.952], [7.211, 1.199, 13.288], [8.331, 9.009, 15.811], [3.122, 4.185, 20.942], [7.423, 4.692, 15.526], [1.875, 0.695, 22.531], [10.125, 8.909, 14.953], [9.554, 0.514, 17.119], [9.586, 7.915, 17.28], [4.984, 8.24, 14.924], [3.355, 7.502, 18.885], [0.728, 2.443, 22.953], [5.65, 4.19, 21.139], [3.333, 0.798, 18.627], [3.643, 4.228, 18.72], [4.546, 5.943, 21.421], [0.402, 4.19, 21.14], [5.99, 5.948, 22.943], [7.801, 0.026, 14.784], [9.918, 4.12, 17.385], [3.134, 7.695, 20.939], [5.649, 0.697, 21.139], [4.533, 2.444, 21.43], [9.44, 2.43, 19.237], [0.395, 9.643, 17.816], [7.302, 6.005, 18.077], [5.991, 9.441, 22.945], [4.414, 1.512, 16.808], [5.66, 7.694, 21.127], [2.182, 2.97, 18.104], [7.128, 0.696, 22.522], [1.278, 0.687, 18.696], [4.545, 9.445, 21.423], [2.898, 1.349, 15.246], [3.171, 2.446, 22.912], [8.258, 7.629, 18.79], [8.372, 4.184, 20.934], [0.395, 2.315, 17.575], [0.738, 5.946, 22.947], [9.574, 9.43, 19.33], [3.179, 9.446, 22.895], [1.144, 1.89, 15.782], [0.402, 0.697, 21.14], [3.12, 0.707, 20.944], [8.376, 4.233, 18.637], [7.168, 2.72, 17.746], [1.877, 4.19, 22.53], [8.422, 2.445, 22.902], [2.272, 5.698, 18.529], [0.412, 7.694, 21.13], [8.549, 2.695, 13.233], [8.385, 7.695, 20.93], [5.749, 2.89, 16.216], [3.203, 8.555, 15.77], [4.446, 2.392, 19.335], [0.738, 9.44, 22.946], [4.548, 5.69, 14.013], [1.638, 8.109, 18.042], [3.365, 8.857, 12.286], [8.986, 8.551, 12.527], [5.031, 7.865, 12.864], [0.503, 6.157, 17.462], [5.779, 6.317, 16.092], [8.948, 5.278, 13.302], [7.25, 4.583, 11.678], [4.599, 5.952, 19.397], [7.8, 7.136, 15.069], [8.004, 0.736, 18.665]]}, "structure_after_r2SCAN": {"cell_angstrom": [10.5, 10.5, 28.0], "elements": "O Si O O O O Si O O O Si O O O Si O O Si O Si O Si O O O Si O Si Si O Si Si O O O O Si O O O O O Si O O O O O Si Si Si Si O O O O O O O O Si O O Si Si Si O O Si O Si O Hf O O O Hf Hf Hf O O O Hf Hf O O O Hf Hf O O Hf O O O O Hf O O Hf Hf Hf O O O O O O Hf O Hf O O O O O Hf O Hf Hf O Hf O Hf O O O O O O Hf O Hf O O O O O Hf Hf O O O O O O Gd Gd Dy O O O O Dy", "tags": "1010111101100101101110101000101111011100001000010010101001000001011011002222222111221221121211111221122211222111212121212121212122112212121112111111111111", "positions_angstrom": [[2.683, 9.972, 14.366], [9.276, 6.598, 8.764], [2.048, 10.484, 10.914], [2.996, 5.014, 5.047], [7.261, 1.563, 11.294], [2.677, 10.262, 16.827], [8.504, 5.66, 14.819], [0.695, 9.873, 12.788], [1.563, 6.036, 6.778], [8.553, 6.192, 10.125], [2.301, 10.124, 12.571], [9.256, 2.443, 7.332], [2.486, 1.594, 8.772], [10.135, 5.831, 15.302], [8.118, 1.306, 7.221], [9.652, 1.596, 9.967], [3.562, 3.738, 12.36], [5.619, 5.34, 8.318], [3.98, 1.576, 10.76], [3.083, 0.512, 9.83], [7.346, 9.163, 17.712], [3.418, 9.474, 7.301], [2.662, 1.325, 12.993], [8.483, 7.932, 8.246], [6.515, 9.67, 12.516], [4.455, 5.193, 5.75], [5.246, 6.572, 5.388], [1.819, 4.564, 6.115], [7.65, 8.931, 11.633], [4.248, 5.209, 7.408], [2.927, 2.389, 11.73], [0.152, 2.913, 10.142], [1.873, 4.998, 13.899], [9.736, 3.891, 11.111], [0.328, 7.123, 8.711], [6.83, 7.434, 11.393], [10.321, 8.688, 13.359], [0.581, 7.245, 13.198], [0.644, 3.569, 8.619], [4.739, 2.2, 7.464], [10.146, 8.079, 6.336], [4.772, 8.794, 6.725], [0.992, 6.249, 14.384], [6.522, 4.073, 7.799], [7.016, 1.912, 6.187], [3.622, 9.763, 8.904], [6.17, 6.789, 7.846], [8.14, 9.824, 10.365], [5.922, 2.996, 6.708], [5.887, 7.631, 6.473], [8.099, 0.978, 10.078], [8.675, 8.676, 6.82], [3.598, 3.263, 14.952], [8.685, 10.321, 6.869], [1.517, 2.733, 10.997], [0.257, 4.085, 6.012], [2.465, 3.141, 6.636], [1.866, 7.044, 15.517], [2.119, 8.528, 7.154], [7.323, 1.287, 8.635], [10.026, 3.853, 7.465], [3.101, 0.407, 6.568], [5.366, 3.873, 5.448], [7.101, 5.907, 10.761], [0.922, 7.451, 7.217], [8.641, 4.007, 12.319], [4.809, 4.494, 17.055], [9.201, 5.213, 7.865], [3.441, 4.442, 13.84], [5.743, 5.528, 9.918], [3.167, 1.871, 7.316], [7.318, 8.254, 5.982], [9.767, 2.473, 21.409], [8.412, 9.477, 22.87], [3.162, 5.973, 22.879], [8.412, 5.972, 22.871], [9.78, 5.972, 21.402], [7.111, 4.22, 22.508], [9.78, 9.474, 21.4], [9.556, 6.013, 19.275], [4.287, 7.582, 17.178], [5.908, 2.125, 14.431], [1.865, 7.722, 22.509], [7.117, 7.723, 22.5], [4.088, 9.55, 19.257], [8.354, 0.737, 20.919], [5.962, 2.475, 22.937], [7.174, 1.224, 13.299], [8.31, 9.042, 15.821], [3.104, 4.215, 20.928], [7.392, 4.708, 15.523], [1.857, 0.725, 22.516], [10.085, 8.927, 14.95], [9.53, 0.518, 17.125], [9.57, 7.954, 17.283], [4.926, 8.255, 14.914], [3.345, 7.524, 18.88], [0.71, 2.473, 22.939], [5.633, 4.221, 21.124], [3.305, 0.819, 18.621], [3.614, 4.254, 18.72], [4.528, 5.973, 21.407], [0.384, 4.22, 21.126], [5.972, 5.978, 22.929], [7.774, 0.034, 14.77], [9.874, 4.122, 17.388], [3.116, 7.725, 20.925], [5.632, 0.727, 21.124], [4.516, 2.474, 21.416], [9.424, 2.456, 19.238], [0.369, 9.658, 17.813], [7.301, 6.028, 18.082], [5.973, 9.472, 22.93], [4.382, 1.538, 16.814], [5.643, 7.725, 21.113], [2.134, 3.023, 18.1], [7.11, 0.726, 22.508], [1.258, 0.707, 18.673], [4.527, 9.475, 21.408], [2.858, 1.341, 15.253], [3.153, 2.476, 22.897], [8.243, 7.648, 18.788], [8.354, 4.214, 20.92], [0.371, 2.331, 17.573], [0.72, 5.977, 22.933], [9.568, 9.449, 19.331], [3.161, 9.476, 22.881], [1.116, 1.876, 15.804], [0.384, 0.727, 21.125], [3.103, 0.737, 20.93], [8.351, 4.252, 18.638], [7.139, 2.745, 17.765], [1.859, 4.22, 22.515], [8.404, 2.475, 22.888], [2.279, 5.744, 18.534], [0.394, 7.724, 21.116], [8.512, 2.707, 13.254], [8.367, 7.725, 20.915], [5.715, 2.906, 16.236], [3.172, 8.583, 15.79], [4.398, 2.42, 19.334], [0.72, 9.47, 22.932], [4.5, 5.666, 14.049], [1.653, 8.158, 18.005], [3.314, 8.867, 12.278], [8.927, 8.555, 12.545], [4.986, 7.832, 12.844], [0.484, 6.165, 17.456], [5.728, 6.328, 16.081], [8.922, 5.298, 13.299], [7.23, 4.604, 11.689], [4.578, 5.975, 19.395], [7.772, 7.161, 15.082], [7.99, 0.761, 18.674]]}, "notes_on_the_results": {"known_limit": "Where our DFT code holds a lanthanide's 4f shell in the core, it uses pslibrary's PAW files with an added f projector. That projector was set by agreement with VASP, so a repeat in VASP isn't wholly independent. "}, "run_times": ["melt and quench of 2 cells with the learned potential PET-MAD, 64 runs (154 atoms): 1,922 to 4,210 s each on 4 vCPUs (AMD EPYC, Intel Xeon).", "r²SCAN relaxation in VASP, 128 runs (154 atoms): 624 to 10,352 s each on 16 vCPUs (AMD EPYC, Intel Xeon).", "HSE06 single point in VASP, 4 runs (154 atoms): 999 to 1,909 s each on 16 vCPUs (AMD EPYC, Intel Xeon)."]}